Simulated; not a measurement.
{"formula": "Pd2HfAl", "space_group": "Fm-3m", "property": "relaxed structure and ground state", "method": {"name": "r²SCAN+D3", "program": "dft", "in_general": "The crystal is relaxed with density functional theory in a plane-wave PAW code, using r²SCAN+D3, with spin. That is r²SCAN, a meta-GGA functional, with the D3(BJ) correction for dispersion forces. DFT starts from a learned potential's guess (PET-MAD or PET-OMat) where that lies near the starting structure, and from the starting structure too where the guess goes far. A few collinear magnetic orders are tried wherever a moment survives, and the relaxation keeps the starting symmetry unless such an order lowers it. All this is at 0 K, for perfectly ordered crystals, without zero-point energy, spin–orbit coupling or a Hubbard U. D3 adds an attraction between pairs of atoms, whose strength goes by their elements and their numbers of neighbours. It is used with Becke–Johnson damping and without its three-body term. D4 has one, but its pair terms differ too, since they depend on charges and have other fitted numbers. In the binding between layers, chains or molecules, that difference outweighed the triples in about half of 38 crystals that we compared. For some elements the pairs' strength can change abruptly with the number of neighbours, which put steps of up to 75 meV per atom in the energies of their measured crystals as we scaled the cells. Such steps turned up with Cr, Mn, Fe, Co, Ni, Ge, Mo, Tc, Ru, Pd, In, Sn, W, Re, Tl and Pb, though seldom with some of them."}, "notes": ["The dispersion term of r²SCAN+D3 can change abruptly with an atom's number of neighbours. As we scaled measured crystals' cells, this put steps of up to 2 meV per atom in the energies of some with Pd. We didn't check this crystal or its elements' references for such a step. One could make its cell and energy wrong."], "structure": {"cell": {"a": 6.354}, "sites": [["Pd", "8c", 0.25, 0.25, 0.25], ["Hf", "4a", 0, 0, 0], ["Al", "4b", 0.5, 0.5, 0.5]], "relaxed_in": "r²SCAN+D3", "starting_structure": "a calculated one from the Materials Project", "before_relaxation": {"space_group": "Fm-3m", "cell": {"a": 6.379}, "sites": [["Pd", "8c", 0.25, 0.25, 0.25], ["Hf", "4a", 0, 0, 0], ["Al", "4b", 0.5, 0.5, 0.5]]}}, "values": {"volume_Å3_per_atom": 16.04, "density_g_per_cm3": 10.83, "formation_energy_eV_per_atom": -0.839, "band_gap_eV": 0.0, "magnetic_order": "none"}, "notes_on_the_results": {"notes": ["Relaxed Pd₂HfAl: space group Fm-3m, 4 atoms in the primitive cell, 16.04 Å³ per atom, 10.83 g/cm³", "Neighbours: Pd has 4 Hf at 2.75 Å, 4 Al at 2.75 Å and 6 Pd at 3.18 Å. Hf has 8 Pd at 2.75 Å and 6 Al at 3.18 Å. Al has 8 Pd at 2.75 Å and 6 Hf at 3.18 Å.", "Formation energy: −0.839 eV per atom, from fcc Pd (space group Fm-3m, ferromagnetic in r²SCAN+D3, unlike the real metal; the moments lower it by about 10 meV per atom), hcp Hf (space group P6_3/mmc) and fcc Al (space group Fm-3m).", "Magnetism: no moments. No lower state came from starting with parallel spins.", "Band gap (r²SCAN+D3): none, so it is a metal. The density of states at the Fermi level, averaged over about 0.1 eV, is 0.54 per eV per atom."]}, "run_times": {"this_calculation": ["r²SCAN+D3 single point, 4 runs (4 atoms): from 4 s (8×8×8 k-mesh, light settings) to 6 s (8×8×8 k-mesh, spin-polarised, light settings) on 4 vCPUs (Intel Xeon), summing to 20 s.", "r²SCAN+D3 relaxation, 2 runs (4 atoms, 4 steps): 6 s (8×8×8 k-mesh) and 11 s (15×15×15 k-mesh) on 4 vCPUs (Intel Xeon).", "r²SCAN+D3 single point with band energies (4 atoms, 9×9×9 k-mesh, bands at 132 k-points): 7 s on 4 vCPUs (Intel Xeon).", "s-dftd3, D3 dispersion energies at several volumes (4 atoms): 1 s on 4 vCPUs (Intel Xeon).", "Together these used 3.0 vCPU-minutes."]}}